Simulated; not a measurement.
{"formula": "LiNp2I8", "space_group": "P-1", "property": "Bader charges", "method": {"name": "r²SCAN+rVV10, with Bader's analysis of the density", "program": "our DFT code", "known_error": "In our tests on over 100 crystals, our DFT code's and VASP's mean charges of an element differed by 0.01 e in the median, and by about 0.3 e at most, in perchlorates, where our DFT code's match a calculation with all the electrons."}, "notes": ["Sites are numbered by element in the order of the structure's list, and are given only where an element's atoms differ by 0.05 e or more.", "A Bader charge is not an oxidation state: in a salt it's usually smaller, and in an alloy it also counts how the atoms share the space.", "Our own script averages the atoms' charges, and gives any maximum of the density on a bond between two like atoms of a non-metal or metalloid to those atoms.", "The values leave out spin–orbit coupling.", "The remaining notes are on the crystal's structure and ground state.", "A partly filled 5f shell has several states in r²SCAN, and a calculation can end in one that is up to 0.1 eV per atom above the lowest, with another gap and another ranking of the magnetic orders.", "The ground state's moments on neptunium are the spins alone, without the orbital moments that spin–orbit coupling brings. The real moments on neptunium, and their order, may be quite different, or they may vanish.", "r²SCAN puts the filled 5f levels of neptunium too high and the empty ones too low, so the real gap may be much wider than r²SCAN's, as it was by 1.5 to 2 eV in our tests of three dioxides.", "The ground state leaves out spin–orbit coupling, which may narrow its gap.", "r²SCAN+rVV10 can choose the wrong magnetic order, or give one to a crystal that really has none."], "caution": "The crystal's structure or ground state is in some doubt; see the notes after the results.", "values": {"mean_charges_e": {"Li": 0.91, "Np": 1.85, "I": -0.58}, "charges_of_unlike_sites_e": {"I1": -0.57, "I2": -0.61, "I3": -0.56, "I4": -0.55}, "mean_basin_volumes_Å3": {"Li": 4.3, "Np": 22.3, "I": 51.9}}, "structure": {"cell": {"a": 7.854, "b": 7.944, "c": 8.453, "alpha": 86.71, "beta": 89.79, "gamma": 62.52}, "sites": [["Li", "1a", 0, 0, 0], ["Np", "2i", 0.2428, 0.0193, 0.635], ["I", "2i", -0.0015, 0.1977, 0.3247], ["I", "2i", 0.0515, 0.6716, 0.1842], ["I", "2i", 0.4343, 0.794, 0.9279], ["I", "2i", 0.4458, 0.2686, 0.5744]], "relaxed_in": "r²SCAN+rVV10", "starting_structure": "a calculated one from the Alexandria database"}, "ground_state": {"method": "r²SCAN+rVV10", "program": "our DFT code", "energy_above_hull_meV_per_atom": null, "magnetic_order": "ferromagnetic", "kind_of_order_is_decided_in_this_method": false}, "notes_on_the_results": {"notes": ["The remaining notes are on the crystal's structure and ground state.", "The crystal's relaxation moved far from the starting structure.", "The magnetic order is undecided, since the lowest states are too close to rank with confidence.", "The gap depends on the order: in r²SCAN+rVV10 and on the same k-points, another state, with opposed spins and no net moment, has a gap of 0.22 eV."]}, "run_times": {"this_property": ["Our DFT code, r²SCAN+rVV10 single point with Bader charges (11 atoms, 120 k-points, spin-polarised): 5.5 min on 16 vCPUs (Intel Xeon)."]}}